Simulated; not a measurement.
{"property": "adsorption energy", "adsorbate": "F2", "adsorbate_name": "fluorine", "adsorbate_formula": "F2", "surface": "bare NiSi(010), in the setting Pnma, whose b is the shortest axis", "series": ["Adsorption of the halogens on bare NiSi(010), in the setting Pnma, whose b is the shortest axis, changing the halogen", "Adsorption of fluorinating gases on bare NiSi(010), in the setting Pnma, whose b is the shortest axis, changing the gas", "Adsorption of F2 on bare silicides and aluminides, changing the compound"], "definition": "The energy of the slab with one adsorbate, less those of the relaxed clean slab and the free adsorbate, so that a negative one means binding. It has no zero-point, thermal or spin–orbit term.", "method": "Plane-wave PAW DFT, with a dipole correction and Gaussian smearing of 0.2 eV, extrapolated to none. r²SCAN+rVV10 relaxed the slabs at a cutoff of 570 eV with a shifted 2×2 mesh, and their energies are single points with a shifted 3×3 mesh. rev-vdW-DF2, vdW-DF2 and RPBE each relaxed the lowest structure and its references again, with no search of its own (so a looser form may be lower in it) and with the slab scaled to its own lattice, at 510 eV (570 for vdW-DF2). The free adsorbate is in a box, at Γ with 0.01 eV of smearing. The DFT code's cutoffs are the middle of a smooth edge, and its single points have its search for lower electronic states. The slab's runs have no spin.", "slab": "The slab was cut from the bulk crystal, with 5 atomic layers. The lowest 2 are held at the bulk's places. Its cell has 40 Ni and 40 Si, and one adsorbate on one side, which is 0.89 per nm².", "search": "The learned potential PET-MAD with D3 and another learned potential proposed poses from 208 starts and 24 further moves. DFT took a few steps in 11 trials, and went on to relax 5. The search was for the whole molecule, and didn't look for its reactions, whose products may lie much lower. Starts were put in contact, so a barrier may lie between the gas and a structure here.", "known_errors": "This sort of face wasn't checked against measurements. On others r²SCAN+rVV10 mostly bound small adsorbates too strongly, with mean errors of 23% for atoms, radicals and CO on bare metals, 31% for other molecules there and 41% on bare conducting compounds. Against the RPA on its own structures, on Cu, Ru, Mo and TiN, r²SCAN+rVV10 bound molecules more strongly by 0.42 eV on average (44%, in 38 cases), and atoms and radicals by 0.45 eV (12%, in 17). rev-vdW-DF2 did so by 21% and 13%. In 70 random cases, two searches that were at least as thorough as this one differed by over 0.05 eV in five (by up to 1.2 eV, or about 50%), and in a sixth only one of them found a minimum with the molecule whole. So a lower structure is missed in a few per cent or more. In 25 cases, 1.3 to 2 times the area moved the energy by 0.02 eV on average (1%), and 0.19 at most. On ten metallic faces two more held layers moved CO's and O's energies by 0.06 eV on average (2%), and by 0.13 at most.", "notes": ["This five-layer slab takes a (1×2) distortion of up to 0.5 Å, which is calculated and not a measured one, and an adsorbate can change it.", "The energies here count from a higher, metastable form."], "outcome": "No start stayed whole when DFT relaxed it, even one that began with no bond to the surface, so there is no value for the whole adsorbate. The rest is for the lowest product of those starts or of the same at other sites, which needn't be the lowest that there is.", "energy_of_that_product_eV": {"r²SCAN+rVV10": -9.4, "rev-vdW-DF2": null, "vdW-DF2": -8.62, "RPBE": -8.41}, "why_null": {"rev-vdW-DF2": "In that functional the slab distorted far from the adsorbate, so its energy isn't that of binding alone."}, "agreement": "The 3 functionals agree on the sign. They span 0.99 eV, or 11% of r²SCAN+rVV10's value.", "in_r²SCAN+rVV10": {"geometry": {"about": "A bond here is a distance within 0.4 Å of the sum of two covalent radii, or 0.3 Å with H.", "binding": "It is split into 2 × F (bonded to the surface's Si). Within the adsorbate 1 F–F bond opened.", "bonds_to_the_surface": {"adsorbate F to surface Si": {"ang": [1.6, 1.6], "bond_index_ICOBI": [0.62, 0.62]}}, "height_of_its_lowest_F_over_the_outermost_Ni_and_Si_ang": 1.6, "largest_move_in_the_slab_but_for_H_ang": {"Si": 0.13}, "shortest_distance_to_its_periodic_images_ang": 7.73}, "rVV10's_term_within_the_whole_eV": -0.1, "bader_charges_e": {"net_on_the_adsorbate's_atoms": -1.77, "at_its_closest_bonds_before_and_after": {"adsorbate F": [0.0, -0.88], "surface Si": [0.27, 1.06]}}, "dipole_of_the_free_adsorbate_debye": 0.0, "work_function_clean_and_covered_eV": [4.81, 5.14], "other_relaxed_structures": [{"binding": "It is split into F (bonded to the surface's Ni) and F (bonded to the surface's Si). Within the adsorbate 1 F–F bond opened. Within the slab 4 Ni–Si bonds opened and 4 Ni–Si bonds formed.", "energy_from_the_same_zero_eV": -7.51}], "structure": {"about": "In Å, from the slab's nearest atom, with z along the outward normal.", "cell_ang": [[10.179, 0.0, 0.0], [0.0, 11.095, 0.0], [0.0, 0.0, 24.0]], "adsorbate": ["F -2.24 2.07 1.49", "F 0.36 0.59 1.45"], "nearest_atoms_of_the_slab": ["Si 0.00 0.00 0.00", "Si -2.54 2.64 0.03", "Ni 0.97 1.63 -1.54", "Ni -1.55 1.03 -1.49", "Ni -4.23 4.14 -0.14", "Ni -1.69 -1.49 -0.14", "Ni 0.87 -2.24 -0.24", "Ni -1.67 4.89 -0.25", "Si 2.54 2.73 -0.16", "Ni -4.10 1.62 -1.44", "Si 1.87 -0.58 -1.52", "Si -0.67 3.23 -1.52", "Si -5.08 -0.05 -0.11"]}}, "as_the_other_functionals_relaxed_it": {"vdW-DF2": {"lattice_longer_by_percent": 4.0, "bond_from_its_F_to_Si_ang": 1.64, "clean_slab's_largest_move_from_r²SCAN+rVV10's_scaled_one_ang": 0.5}, "RPBE": {"lattice_longer_by_percent": 1.8, "bond_from_its_F_to_Si_ang": 1.64}}, "orbital_levels_from_the_vacuum_eV": {"about": "An empty level within 1.2 eV of the vacuum is left out.", "r²SCAN+rVV10": {"free_adsorbate": {"highest_filled": -9.88, "lowest_empty": -5.14}}}, "runs_below": "They are those on the slab with its adsorbate, and any that ran out of memory. The references' had like inputs, and are left out with their warnings. The first steps were stopped after six on purpose, which the DFT code can call a failure.", "run_times": ["relaxations with a learned potential, and not DFT (82 atoms): 15 s on one shared H100.", "search for poses with the learned potential PET-MAD-S 1.6.0 and D3 (82 atoms): 656 s on 16 vCPUs (Intel Xeon).", "r²SCAN+rVV10 first steps from several poses in the DFT code, 3 runs (82 atoms): 190 to 908 s each on 8 vCPUs (AMD EPYC, Intel Xeon).", "r²SCAN+rVV10 relaxation, 4 runs (82 atoms): 318 to 589 s each on 8 vCPUs (AMD EPYC, Intel Xeon).", "r²SCAN+rVV10 single point, 2 runs (82 atoms): 566 to 789 s each on 8 vCPUs (AMD EPYC, Intel Xeon).", "rev-vdW-DF2 relaxation (82 atoms): 174 s on 8 vCPUs (Intel Xeon).", "rev-vdW-DF2 single point (82 atoms): 71 s on 8 vCPUs (AMD EPYC).", "vdW-DF2 relaxation (82 atoms): 160 s on 8 vCPUs (AMD EPYC).", "vdW-DF2 single point (82 atoms): 128 s on 8 vCPUs (Intel Xeon).", "RPBE relaxation (82 atoms): 108 s on 8 vCPUs (Intel Xeon).", "RPBE single point (82 atoms): 55 s on 8 vCPUs (AMD EPYC)."]}